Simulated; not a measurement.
{"formula": "CsH2PO4", "space_group": "P2_1", "property": "phonon spectrum", "method": {"name": "harmonic phonons by finite displacements in r²SCAN", "program": "The DFT code for the forces and phonopy 4.13 for the interpolation, with our own scripts for the force constants and sums", "known_error": "In our tests of r²SCAN on insulators without moments, the highest optical frequency at Γ, without any longitudinal shift, was typically 1.3% from the measured one (91 crystals) and the entropy at 298 K 1.2% (62), with nine in ten within about 6 and 4%, but one soft polar mode was 30% too low."}, "notes": ["The force constants are from frozen waves at 8 distinct wavevectors, on a superlattice that is at least 9 Å across.", "The LO–TO splitting is from Born charges and ε∞ found by perturbation theory with r²SCAN.", "The optical frequencies at Γ are without the shift of the longitudinal modes.", "On a superlattice under 10 Å across the displacements may be off by 5% or more, since it has few of the long waves on which they rest.", "The sums over the modes are given whether or not the crystal survives to each temperature, and leave out anharmonicity and thermal expansion.", "An instability between the calculated wavevectors could be missed, as could a weak one to a uniform strain.", "The Debye temperature is that of a Debye spectrum with the same mean frequency, and can lie far from the usual one, which rests on the sound waves.", "The dispersion's lines are in the reciprocal axes of the conventional cell, and run from Γ up to the wave that doubles the primitive cell. A point with * is interpolated, which is least sure for the lowest branches, and can make a real mode imaginary. At ζ = 0 the longitudinal modes have their shift for that direction. On a superlattice under 10 Å across, a low mode with * can be off by half or more, as one was in our test of HfVGe.", "Wavevectors q are in the reciprocal axes of the conventional cell.", "The remaining notes are on the crystal's structure and ground state.", "The gap in r²SCAN is typically 20 to 30% too narrow, by our tests."], "values": {"has_imaginary_modes": false, "highest_frequency_cm-1": 3057, "optical_frequencies_at_gamma_cm-1": [45, 47, 55, 64, 66, 73, 76, 77, 87, 99, 106, 121, 142, 218, 229, 362, 384, 386, 428, 483, 495, 519, 536, 549, 554, 888, 892, 894, 908, 937, 946, 1004, 1025, 1036, 1076, 1146, 1148, 1223, 1233, 1268, 1313, 2498, 2622, 2944, 2949], "highest_longitudinal_frequency_at_gamma_cm-1": 3045, "frequencies_at_zone_boundary_cm-1": {"q = (0, 0, 1/2)": [20, 25, 39, 42, 56, 59, 63, 73, 74, 78, 79, 84, 104, 104, 139, 143, 213, 229, 365, 380, 387, 434, 486, 501, 532, 541, 547, 556, 888, 893, 894, 908, 949, 957, 1005, 1024, 1040, 1077, 1152, 1169, 1236, 1241, 1268, 1314, 2498, 2703, 2945, 2949], "q = (1/2, 0, 1/2)": [24, 40, 49, 51, 53, 58, 62, 65, 80, 86, 92, 94, 106, 107, 205, 211, 250, 255, 365, 377, 386, 427, 484, 492, 510, 512, 533, 565, 868, 878, 888, 892, 941, 946, 1004, 1038, 1050, 1099, 1155, 1172, 1238, 1242, 1268, 1310, 2502, 2606, 3037, 3054], "q = (1/2, 0, 0)": [30, 38, 43, 52, 57, 58, 64, 69, 81, 83, 92, 92, 101, 105, 213, 214, 247, 259, 363, 375, 385, 425, 482, 492, 509, 516, 535, 561, 868, 882, 884, 892, 937, 944, 1005, 1037, 1056, 1094, 1160, 1176, 1233, 1244, 1268, 1311, 2502, 2597, 3031, 3051], "q = (1/2, 1/2, 1/2)": [33, 33, 49, 49, 53, 53, 60, 60, 74, 74, 98, 98, 112, 112, 210, 210, 254, 254, 377, 377, 400, 400, 493, 493, 508, 508, 544, 544, 877, 877, 893, 893, 941, 941, 1022, 1022, 1079, 1079, 1160, 1160, 1238, 1238, 1292, 1292, 2553, 2553, 3041, 3041], "q = (0, 1/2, 0)": [38, 38, 42, 42, 62, 62, 68, 68, 73, 73, 86, 86, 117, 117, 132, 132, 227, 227, 379, 379, 397, 397, 508, 508, 521, 521, 555, 555, 897, 897, 906, 906, 952, 952, 1022, 1022, 1073, 1073, 1153, 1153, 1228, 1228, 1295, 1295, 2567, 2567, 2946, 2946], "q = (0, 1/2, 1/2)": [41, 41, 46, 46, 60, 60, 65, 65, 79, 79, 82, 82, 117, 117, 133, 133, 229, 229, 378, 378, 394, 394, 501, 501, 524, 524, 556, 556, 897, 897, 904, 904, 947, 947, 1022, 1022, 1065, 1065, 1156, 1156, 1233, 1233, 1294, 1294, 2571, 2571, 2946, 2946], "q = (1/2, 1/2, 0)": [49, 49, 52, 52, 53, 53, 60, 60, 77, 77, 95, 95, 113, 113, 209, 209, 253, 253, 378, 378, 397, 397, 493, 493, 511, 511, 544, 544, 877, 877, 893, 893, 944, 944, 1022, 1022, 1076, 1076, 1164, 1164, 1236, 1236, 1291, 1291, 2550, 2550, 3037, 3037]}, "dispersion_cm-1": {"(ζ, 0, 0)": {"ζ = 0": [0, 0, 0, 45, 47, 55, 64, 66, 73, 76, 82, 97, 99, 107, 121, 156, 219, 229, 362, 386, 389, 429, 483, 500, 520, 536, 550, 554, 889, 892, 894, 908, 940, 946, 1004, 1025, 1040, 1094, 1148, 1202, 1226, 1233, 1268, 1315, 2498, 2626, 2949, 3036], "ζ = 1/4*": [23, 26, 43, 51, 54, 57, 59, 68, 78, 82, 95, 99, 101, 123, 170, 192, 219, 230, 363, 383, 387, 426, 483, 498, 514, 528, 543, 556, 877, 887, 890, 898, 940, 946, 1005, 1038, 1043, 1094, 1151, 1192, 1229, 1238, 1268, 1313, 2500, 2612, 2987, 3048], "ζ = 1/2": [30, 38, 43, 52, 57, 58, 64, 69, 81, 83, 92, 92, 101, 105, 213, 214, 247, 259, 363, 375, 385, 425, 482, 492, 509, 516, 535, 561, 868, 882, 884, 892, 937, 944, 1005, 1037, 1056, 1094, 1160, 1176, 1233, 1244, 1268, 1311, 2502, 2597, 3031, 3051]}, "(0, ζ, 0)": {"ζ = 0": [0, 0, 0, 45, 47, 55, 64, 68, 76, 77, 79, 87, 106, 109, 128, 142, 218, 248, 362, 384, 387, 428, 495, 509, 519, 536, 549, 555, 888, 894, 902, 912, 937, 968, 1010, 1036, 1069, 1076, 1146, 1159, 1223, 1235, 1274, 1313, 2528, 2622, 2944, 2949], "ζ = 1/4*": [20, 24, 40, 47, 50, 55, 65, 67, 76, 76, 84, 88, 109, 114, 126, 140, 220, 241, 369, 383, 388, 417, 503, 509, 515, 532, 552, 555, 891, 899, 901, 910, 941, 963, 1013, 1032, 1070, 1075, 1148, 1157, 1225, 1233, 1281, 1308, 2538, 2604, 2944, 2948], "ζ = 1/2": [38, 38, 42, 42, 62, 62, 68, 68, 73, 73, 86, 86, 117, 117, 132, 132, 227, 227, 379, 379, 397, 397, 508, 508, 521, 521, 555, 555, 897, 897, 906, 906, 952, 952, 1022, 1022, 1073, 1073, 1153, 1153, 1228, 1228, 1295, 1295, 2567, 2567, 2946, 2946]}, "(0, 0, ζ)": {"ζ = 0": [0, 0, 0, 45, 47, 55, 64, 66, 73, 76, 78, 99, 101, 113, 121, 146, 225, 229, 362, 384, 386, 435, 483, 502, 536, 536, 549, 554, 888, 892, 894, 908, 946, 961, 1004, 1025, 1041, 1077, 1148, 1171, 1233, 1244, 1268, 1314, 2498, 2705, 2945, 2949], "ζ = 1/4*": [13, 17, 33, 44, 45, 58, 61, 70, 75, 78, 78, 95, 100, 107, 130, 146, 220, 229, 364, 382, 387, 434, 484, 501, 533, 539, 548, 555, 888, 893, 894, 908, 947, 959, 1005, 1025, 1040, 1077, 1150, 1170, 1234, 1243, 1268, 1314, 2498, 2704, 2945, 2949], "ζ = 1/2": [20, 25, 39, 42, 56, 59, 63, 73, 74, 78, 79, 84, 104, 104, 139, 143, 213, 229, 365, 380, 387, 434, 486, 501, 532, 541, 547, 556, 888, 893, 894, 908, 949, 957, 1005, 1024, 1040, 1077, 1152, 1169, 1236, 1241, 1268, 1314, 2498, 2703, 2945, 2949]}}, "density_of_states": {"bin_width_cm-1": 200, "percent_of_modes": [32, 12, 14, 0, 12, 12, 8, 0, 0, 0, 0, 0, 3, 1, 2, 2]}, "mean_frequency_cm-1": 721, "mean_frequency_by_element_cm-1": {"Cs": 57, "H": 1584, "P": 625, "O": 480}, "debye_temperature_of_the_mean_frequency_K": 1383, "widest_gap_cm-1": 1182, "branch_groups": [{"branches": 18, "range_cm-1": [0, 259], "kinetic_energy_percent": {"O": 55, "Cs": 33, "P": 11}}, {"branches": 4, "range_cm-1": [362, 436], "kinetic_energy_percent": {"O": 94}}, {"branches": 6, "range_cm-1": [482, 565], "kinetic_energy_percent": {"O": 74, "P": 23}}, {"branches": 4, "range_cm-1": [868, 912], "kinetic_energy_percent": {"H": 49, "O": 45}}, {"branches": 2, "range_cm-1": [937, 974], "kinetic_energy_percent": {"O": 58, "P": 39}}, {"branches": 4, "range_cm-1": [1004, 1106], "kinetic_energy_percent": {"H": 49, "O": 33, "P": 18}}, {"branches": 2, "range_cm-1": [1143, 1203], "kinetic_energy_percent": {"O": 51, "P": 32, "H": 17}}, {"branches": 2, "range_cm-1": [1223, 1245], "kinetic_energy_percent": {"H": 77, "O": 11, "P": 11}}, {"branches": 2, "range_cm-1": [1268, 1316], "kinetic_energy_percent": {"H": 93}}, {"branches": 2, "range_cm-1": [2498, 2727], "kinetic_energy_percent": {"H": 92}}, {"branches": 2, "range_cm-1": [2944, 3057], "kinetic_energy_percent": {"H": 93}}], "zero_point_energy_meV_per_atom": 134.1, "vibrational_free_energy_meV_per_atom": {"50 K": 133, "100 K": 130, "200 K": 117, "298 K": 99, "600 K": 16, "1000 K": -140}, "vibrational_entropy_J_per_K_mol_atoms": {"50 K": 4.1, "100 K": 8.7, "200 K": 15.4, "298 K": 20.4, "600 K": 32.0, "1000 K": 42.5}, "isochoric_heat_capacity_J_per_K_mol_atoms": {"50 K": 5.5, "100 K": 8.1, "200 K": 11.3, "298 K": 14.0, "600 K": 19.1, "1000 K": 21.8}, "isochoric_specific_heat_at_298_K_J_per_g_K": 0.486, "mean_on_site_force_constant_N_per_m": {"Cs": 31, "H": 191, "P": 1048, "O": 397}, "rms_displacement_along_one_axis_at_298_K_Å": {"Cs": 0.168, "H": 0.189, "P": 0.145, "O": 0.194}, "rms_displacement_along_one_axis_at_0_K_Å": {"Cs": 0.051, "H": 0.126, "P": 0.052, "O": 0.077}, "rms_displacement_by_axis_at_298_K_Å": {"Cs": {"a": 0.159, "b": 0.158, "c": 0.186}, "H": {"a": 0.172, "b": 0.191, "c": 0.198}, "P": {"a": 0.112, "b": 0.153, "c": 0.157}, "O": {"a": 0.16, "b": 0.212, "c": 0.191}}}, "measured": ["Measured: highest zone-centre phonon 2680 cm⁻¹ (80 K, Raman)."], "structure": {"cell": {"a": 4.917, "b": 6.312, "c": 7.988, "beta": 108.83}, "sites": [["Cs", "2a", 0.0235, 0, 0.2648], ["H", "2a", 0.1771, 0.4931, 0.3542], ["H", "2a", 0.5146, 0.2337, -0.0284], ["P", "2a", 0.4719, 0.9871, 0.7622], ["O", "2a", 0.1515, 0.9944, 0.6761], ["O", "2a", 0.3923, 0.4956, 0.392], ["O", "2a", 0.4135, 0.2964, 0.1211], ["O", "2a", 0.413, 0.6988, 0.1323]], "relaxed_in": "r²SCAN", "starting_structure": "a measured one, of the deuterated compound, from the Crystallography Open Database"}, "ground_state": {"method": "r²SCAN", "program": "dft", "energy_above_hull_meV_per_atom": 0, "magnetic_order": "none"}, "notes_on_the_results": {"notes": ["The zone's boundary is listed only where a wave doubles the cell. The softest mode there has 60% of its kinetic energy on Cs, 27% on O and 13% on P, and moves the atoms mostly along a."]}, "run_times": {"this_property": ["r²SCAN single point, 49 runs (16 atoms, 48 k-points): 12 to 18 s each on 4 vCPUs (AMD EPYC), summing to 12 min.", "r²SCAN single point, 168 runs (32 atoms, 24 k-points): 7 to 15 s each on 16 vCPUs, summing to 26 min.", "r²SCAN DFPT permittivity and Born charges with their ground state (16 atoms, 40 k-points, further k-points of its own for the field's response): 11 s on 16 vCPUs (AMD EPYC).", "phonopy, phonon spectrum and thermal properties from given force constants (16 atoms): 4 s on 4 vCPUs (AMD EPYC).", "phonopy, phonon density of states from given force constants (16 atoms): 2 s on 4 vCPUs (AMD EPYC).", "phonopy, phonon dispersion from given force constants (16 atoms): 2 s on 4 vCPUs (AMD EPYC).", "Together these used 7.7 vCPU-hours."]}}